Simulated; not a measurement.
{"formula": "Sr2MnPd4Ge3", "space_group": "P-4m2", "property": "Bader charges", "method": {"name": "r²SCAN, with Bader's analysis of the density", "program": "our DFT code", "known_error": "In our tests on over 100 crystals, our DFT code's and VASP's mean charges of an element differed by 0.01 e in the median, and by about 0.3 e at most, in perchlorates, where our DFT code's match a calculation with all the electrons."}, "notes": ["Sites are numbered by element in the order of the structure's list, and are given only where an element's atoms differ by 0.05 e or more.", "A Bader charge is not an oxidation state: in a salt it's usually smaller, and in an alloy it also counts how the atoms share the space.", "Our own script averages the atoms' charges, and gives any maximum of the density on a bond between two like atoms of a non-metal or metalloid to those atoms.", "Electrons between the atoms, as in an electride, count as an atom's unless the density has a maximum there.", "The remaining notes are on the crystal's structure and ground state.", "r²SCAN can give a metal moments that are too large, or that the real one lacks, and can choose the wrong order."], "values": {"mean_charges_e": {"Sr": 1.41, "Mn": 0.69, "Pd": -0.79, "Ge": -0.11}, "charges_of_unlike_sites_e": {"Pd1": -0.58, "Pd2": -0.58, "Pd3": -1.01, "Ge1": -0.23, "Ge2": -0.05}, "mean_basin_volumes_Å3": {"Sr": 18.1, "Mn": 14.7, "Pd": 22.2, "Ge": 19.4}}, "structure": {"cell": {"a": 4.367, "c": 10.395}, "sites": [["Sr", "2g", 0, 0.5, 0.253], ["Mn", "1a", 0, 0, 0], ["Pd", "1c", 0.5, 0.5, 0.5], ["Pd", "1d", 0, 0, 0.5], ["Pd", "2g", 0, 0.5, 0.8663], ["Ge", "1b", 0.5, 0.5, 0], ["Ge", "2g", 0, 0.5, 0.624]], "relaxed_in": "r²SCAN", "starting_structure": "a calculated one from the Alexandria database"}, "ground_state": {"method": "r²SCAN", "program": "our DFT code", "energy_above_hull_meV_per_atom": 42, "magnetic_order": "antiferromagnetic"}, "run_times": {"this_property": ["Our DFT code, r²SCAN single point with Bader charges (20 atoms, 243 k-points, spin-polarised): 49 s on 16 vCPUs (AMD EPYC)."]}}